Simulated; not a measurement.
{"formula": "FeCoGaAl", "space_group": "I-4m2", "property": "plasma frequency and Fermi velocity", "method": {"name": "r²SCAN", "program": "The DFT code and BoltzTraP2 26.3.1", "known_error": "In our tests on 28 metals, its plasma frequencies missed the measured ones by 13% in the median and were mostly too high, most of all in the magnets Fe and FeSn, at 1.7 and 2.6 times the measured."}, "notes": ["BoltzTraP2 interpolated the bands from 196 irreducible k-points. The sums over the Fermi surface are at 300 K, without spin–orbit coupling. The plasma frequency is Drude's, unscreened. All electrons are taken to have one mean free path λ, which isn't calculated. Correlations that make electrons heavier are left out.", "These are the figures of the magnetic order that is given, and can change much with that order.", "The remaining notes are on the crystal's structure and ground state.", "r²SCAN puts the magnetic metals Cr, Fe and Co too low in energy beside many of their compounds, so one that has been made can seem unstable, most of all where that element is among its competing phases.", "r²SCAN can give a metal moments that are too large, or that the real one lacks, and can choose the wrong order."], "caution": "The crystal's structure or ground state is in some doubt; see the notes after the results.", "structure": {"cell": {"a": 3.903, "c": 6.315}, "sites": [["Fe", "2a", 0, 0, 0], ["Co", "2b", 0, 0, 0.5], ["Ga", "2c", 0, 0.5, 0.25], ["Al", "2d", 0, 0.5, 0.75]], "relaxed_in": "r²SCAN", "starting_structure": "a calculated one from the Alexandria database"}, "values": {"plasma_frequency_eV": 3.33, "rms_fermi_velocity_1e5_m_per_s": 4.54, "resistivity_times_mean_free_path_1e-16_ohm_m2": 20.6, "lowest_plasma_frequency_eV": 3.28, "highest_plasma_frequency_eV": 3.41, "resistivity_times_mean_free_path_along_best_axis_1e-16_ohm_m2": 19.9, "resistivity_times_mean_free_path_along_worst_axis_1e-16_ohm_m2": 22.0}, "ground_state": {"method": "r²SCAN", "program": "dft", "energy_above_hull_meV_per_atom": 101, "magnetic_order": "antiferromagnetic"}, "notes_on_the_results": {"notes": ["The plasma frequency is 3.28 eV in the ab plane and 3.41 along c, with a root mean square of 3.33. On their own k-mesh, these sums have 0.25 states per eV and atom at the Fermi level.", "The resistivity times λ is 19.9 × 10⁻¹⁶ Ω m² in the ab plane and 22.0 along c, with a harmonic mean of 20.6.", "The remaining notes are on the crystal's structure and ground state.", "The crystal's relaxation began in space group F-43m with 4 atoms in the primitive cell, and didn't keep that symmetry.", "Against the structure on which the magnetic orders were first compared, the lowest one's relaxation strains the crystal by up to 9.7%."]}, "run_times": {"this_property": ["r²SCAN single point with band energies, 3 runs (8 atoms, 968 k-points, spin-polarised): from 17 s (bands at 84 k-points) to 35 s (bands at 320 k-points) on 16 vCPUs (Intel Xeon), summing to 77 s.", "BoltzTraP2, band interpolation and Boltzmann transport, 2 runs (8 atoms, 12 bands): 7 s (84 irreducible k-points) and 7 s (196 irreducible k-points) on 4 vCPUs (AMD EPYC).", "Together these used 21 vCPU-minutes."]}}